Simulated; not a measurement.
{"formula": "Ag8GeTe6", "space_group": "P1", "property": "effective masses", "method": {"name": "r²SCAN+rVV10 without spin–orbit coupling or phonons, as the bare bands' conductivity masses, averaged over each edge's carriers at 300 K", "program": "The DFT code and BoltzTraP2 26.3.1"}, "notes": ["A carrier's mass is the harmonic mean over directions.", "The distance to the next band is the least at one k-point, among the states within 0.1 eV of the edge.", "Spin–orbit coupling on its heavy atoms can change the masses markedly.", "Coordinates of k are in the reciprocal axes of the conventional cell.", "The remaining notes are on the crystal's structure and ground state.", "r²SCAN+rVV10 puts Cu's and Ag's filled d levels too high, so such a compound's gap is typically 0.6 to 1.1 eV too narrow, and can close.", "With spin–orbit coupling a gap in r²SCAN+rVV10 is usually too narrow, so it needn't be nearer the real one than the gap without."], "caution": "Some of these results are doubtful; see the notes after them.", "values": {"electron_mass_mₑ": 0.33, "electron_masses_by_direction_mₑ": {"at 8° from [101]": 0.21, "at 11° from [1−1−1]": 0.4, "at 16° from [110]": 0.55}, "electron_density_of_states_mass_mₑ": 0.43, "effective_density_of_conduction_states_at_300_K_per_cm3": 7e+18, "conduction_bottom_at": "near k = (0, 0.05, 0.01)", "distance_to_the_next_conduction_band_eV": 0.42, "hole_mass_mₑ": 0.36, "hole_masses_by_direction_mₑ": {"at 4° from [101]": 0.19, "at 13° from [011]": 0.47, "at 12° from [110]": 1.2}, "hole_density_of_states_mass_mₑ": 0.64, "effective_density_of_valence_states_at_300_K_per_cm3": 1.3e+19, "valence_top_at": "near k = (0.14, 0, −0.1)", "distance_to_the_next_valence_band_eV": 0.04}, "structure": {"cell": {"a": 8.202, "b": 8.129, "c": 8.163, "alpha": 91.83, "beta": 118.54, "gamma": 119.48}, "sites": [["Ag", "1a", 0, 0, 0], ["Ag", "1a", -0.0357, 0.6981, 0.7384], ["Ag", "1a", 0.2261, 0.5934, 0.356], ["Ag", "1a", 0.3364, 0.9517, 0.2493], ["Ag", "1a", 0.4079, 0.1796, 0.9975], ["Ag", "1a", 0.5134, 0.5802, 1.0323], ["Ag", "1a", 0.5827, 0.29, 0.6225], ["Ag", "1a", 0.872, 0.2643, 0.9983], ["Ge", "1a", 0.9265, 0.1387, 0.5143], ["Te", "1a", 0.1606, 0.5218, 0.6594], ["Te", "1a", 0.1583, 0.9923, 0.592], ["Te", "1a", 0.3946, 0.3833, 0.2765], ["Te", "1a", 0.6356, 0.9865, 0.1344], ["Te", "1a", 0.6614, 0.9722, 0.6339], ["Te", "1a", 0.8688, 0.6071, 1.0228]], "relaxed_in": "r²SCAN+rVV10", "starting_structure": "a calculated one from the Alexandria database"}, "ground_state": {"method": "r²SCAN+rVV10", "program": "dft", "energy_above_hull_meV_per_atom": 14, "magnetic_order": "none"}, "notes_on_the_results": {"notes": ["Spin–orbit coupling may invert these bands, which would make these masses false.", "The gap of these bands, 0.10 eV, is well under HSE06's with spin–orbit coupling, 0.24, so a light band's mass is probably too light.", "The remaining notes are on the crystal's structure and ground state.", "The crystal's relaxation moved far from the starting structure.", "The crystal lies 14 meV per atom above another structure of this formula, one built by analogy with a form of Ag₈GeS₆, in space group Pna2_1."], "on_the_method": {"known_error": "These bands' gap is far from HSE06's, which our tests don't cover, and a light band's mass can then be off by a factor of two or more."}}, "run_times": {"this_property": ["r²SCAN+rVV10 single point with band energies, 7 runs (15 atoms, 4×4×4 k-mesh): from 20 s (bands at 2 k-points) to 2.5 min (bands at 320 k-points) on 16 vCPUs (Intel Xeon), summing to 10 min.", "BoltzTraP2, band interpolation and Boltzmann transport (15 atoms, 6 bands, 590 irreducible k-points): 24 s on 4 vCPUs (AMD EPYC).", "Together these used 2.7 vCPU-hours."]}}